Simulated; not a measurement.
{"formula": "NbIrSi", "space_group": "P2_1/m", "property": "electric field gradients and quadrupole couplings", "method": {"name": "r²SCAN", "program": "dft", "known_error": "These runs use's own PAW data, which differ from the ground state's."}, "notes": ["The gradients are for atoms at rest. Vzz is the tensor's principal value of largest size. A coupling is the size of eQVzz/h, for the isotope's tabulated quadrupole moment Q (Stone, IAEA, INDC(NDS)-0833, 2021). A site's number counts its element's sites in the structure's order.", "Spin–orbit coupling is left out, which can move the gradients at and beside Ir. In our tests it moved some heavy elements' by next to nothing, and Bi's in Bi₂Se₃ by over half."], "caution": "Some of these results are doubtful; see the notes after them.", "structure": {"cell": {"a": 6.412, "b": 3.8, "c": 10.969, "beta": 90.63}, "sites": [["Nb", "2e", 0.0181, 0.25, 0.2092], ["Nb", "2e", 0.529, 0.25, 0.1159], ["Nb", "2e", 0.6504, 0.25, 0.4234], ["Ir", "2e", 0.0172, 0.25, 0.5923], ["Ir", "2e", 0.1461, 0.25, 0.9587], ["Ir", "2e", 0.6373, 0.25, 0.7073], ["Si", "2e", 0.2361, 0.25, 0.4148], ["Si", "2e", 0.2738, 0.25, 0.7507], ["Si", "2e", 0.7644, 0.25, 0.9159]], "relaxed_in": "r²SCAN", "starting_structure": "a calculated one from the Alexandria database"}, "values": {"sites": {"Nb1": {"Vzz_1e21_V_per_m2": -5.0, "asymmetry": 0.2, "isotope": "93Nb", "quadrupole_coupling_size_MHz": 38.7, "highest_NQR_line_MHz": 6.43}, "Nb2": {"Vzz_1e21_V_per_m2": -3.18, "asymmetry": 0.97, "isotope": "93Nb", "quadrupole_coupling_size_MHz": 24.6, "highest_NQR_line_MHz": 3.77}, "Nb3": {"Vzz_1e21_V_per_m2": -4.24, "asymmetry": 0.08, "isotope": "93Nb", "quadrupole_coupling_size_MHz": 32.8, "highest_NQR_line_MHz": 5.47}, "Ir1": {"Vzz_1e21_V_per_m2": 5.89, "asymmetry": 0.42, "Vzz_axis": "at 20° to its shortest bond (to Si)", "isotope": "191Ir", "quadrupole_coupling_size_MHz": 116, "highest_NQR_line_MHz": 59.7}, "Ir2": {"Vzz_1e21_V_per_m2": 4.75, "asymmetry": 0.34, "Vzz_axis": "at 85° to its shortest bond (to Si)", "isotope": "191Ir", "quadrupole_coupling_size_MHz": 93.7, "highest_NQR_line_MHz": 47.7}, "Ir3": {"Vzz_1e21_V_per_m2": 3.34, "asymmetry": 0.49, "Vzz_axis": "along c", "isotope": "191Ir", "quadrupole_coupling_size_MHz": 65.9, "highest_NQR_line_MHz": 34.3}, "Si1": {"Vzz_1e21_V_per_m2": -0.42, "asymmetry": 0.66}, "Si2": {"Vzz_1e21_V_per_m2": -1.12, "asymmetry": 0.58}, "Si3": {"Vzz_1e21_V_per_m2": 0.93, "asymmetry": 0.85}}}, "ground_state": {"method": "r²SCAN", "program": "dft", "energy_above_hull_meV_per_atom": 50, "magnetic_order": "none"}, "notes_on_the_results": {"notes": ["By Löwdin's projections in the DFT code, Ir1's d orbitals hold 8.03 electrons, and dxy + dx²−y² − (dxz + dyz)/2 − dz² is +0.06, with z along the axis of Vzz; Ir2's d orbitals hold 8.02 electrons, and dxy + dx²−y² − (dxz + dyz)/2 − dz² is 0.00, with z along the axis of Vzz; Ir3's d orbitals hold 8.03 electrons, and dxy + dx²−y² − (dxz + dyz)/2 − dz² is +0.07, with z along the axis of Vzz. These counts move charge from anions to cations, so they compare only between sites with like neighbours, and to about 0.03 electron. A positive imbalance makes Vzz more positive, but uneven p orbitals, which aren't counted, often outweigh it.", "The gradient at Ir1, Ir2 and Ir3 is less sure than the known error says.", "At Nb1, Nb2, Nb3, Si1, Si2 and Si3, a coarser mesh of k-points may change the gradient by up to a quarter, or by 0.04 × 10²¹ V/m² where it is small.", "Where the asymmetry is near 1, Vzz's sign and axis say little.", "The remaining notes are on the crystal's structure and ground state.", "The crystal lies 50 meV per atom above another structure of this formula, a measured one (COD 7222610) in space group Pnma."]}, "run_times": {"this_property": ["r²SCAN single point with electric field gradients (18 atoms, 672 k-points): 82 s on 16 vCPUs (Intel Xeon).", "r²SCAN single point with electric field gradients on a coarser k-mesh as a check (18 atoms, 336 k-points): 2.0 min on 4 vCPUs (Intel Xeon).", "r²SCAN single point (18 atoms, 336 k-points): 46 s on 16 vCPUs (Intel Xeon).", "Together these used 42 vCPU-minutes."]}}